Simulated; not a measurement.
{"formula": "BaLuAgSe2S", "space_group": "Cmcm", "property": "Bader charges", "method": {"name": "r²SCAN+rVV10, with Bader's analysis of the density", "program": "our DFT code", "known_error": "In our tests on over 100 crystals, our DFT code's and VASP's mean charges of an element differed by 0.01 e in the median, and by about 0.3 e at most, in perchlorates, where our DFT code's match a calculation with all the electrons."}, "notes": ["A Bader charge is not an oxidation state: in a salt it's usually smaller, and in an alloy it also counts how the atoms share the space.", "Our own script averages the atoms' charges, and gives any maximum of the density on a bond between two like atoms of a non-metal or metalloid to those atoms.", "The remaining notes are on the crystal's structure and ground state.", "r²SCAN+rVV10 puts Cu's and Ag's filled d levels too high, so such a compound's gap is typically 0.6 to 1.1 eV too narrow, and can close."], "values": {"mean_charges_e": {"Ag": 0.18, "Ba": 1.47, "Lu": 1.94, "Se": -1.2, "S": -1.2}, "mean_basin_volumes_Å3": {"Ag": 19.2, "Ba": 26.1, "Lu": 14.5, "Se": 32.2, "S": 25.5}}, "structure": {"cell": {"a": 4.171, "b": 13.891, "c": 10.327}, "sites": [["Ag", "4c", 0, 0.4704, 0.25], ["Ba", "4c", 0, 0.7422, 0.25], ["Lu", "4a", 0, 0, 0], ["Se", "8f", 0, 0.363, 0.0449], ["S", "4c", 0, 0.0722, 0.25]], "relaxed_in": "r²SCAN+rVV10", "starting_structure": "a calculated one from the Open Quantum Materials Database"}, "ground_state": {"method": "r²SCAN+rVV10", "program": "our DFT code", "energy_above_hull_meV_per_atom": 3, "magnetic_order": "none"}, "run_times": {"this_property": ["Our DFT code, r²SCAN+rVV10 single point with Bader charges (12 atoms, 144 k-points): 42 s on 4 vCPUs (AMD EPYC)."]}}